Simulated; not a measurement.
{"material": "a (100) superlattice of rutile TiO₂ and SiO₂, with 2 and 1 planes of cations in turn, stress-free", "wanted": "its permittivity, soft modes and gap, as a capacitor's dielectric", "series": ["a (100) superlattice of rutile TiO₂ and another oxide, with 2 and 1 planes of cations in turn, stress-free: that oxide changes", "a (hkl) superlattice of rutile TiO₂ and SiO₂, with 2 and 1 planes of cations in turn, stress-free: the layers' plane changes", "a (100) superlattice of rutile TiO₂ and SiO₂, stress-free: the number of planes of each changes"], "method": "Plane-wave PAW DFT in VASP 6.6.1 (a patched build, r10), at 0 K and without spin, in a neutral periodic cell, Ti₈Si₄O₂₄. It has a cutoff of 600 eV, mostly the GW potentials, a correction for Pulay stress, and 18 k-points, moved a quarter of a step off Γ. The learned potential PET-MAD searched for distortions from 34 shaken starts, and PBEsol relaxed its lowest minimum. Each functional relaxed the atoms and the lattice itself, and went on downhill wherever a vibration at Γ was unstable, alone or with a strain, whose stiffness was taken from the learned potential. So only distortions with this cell's period were tried. Force constants are by central differences: along all 105 directions in PBEsol, and along the soft and polar ones (9 in r²SCAN+rVV10 and 10 in the LDA) in the others, with PBEsol's between the rest. Optical permittivities and Born charges are by perturbation theory, which VASP doesn't have for meta-GGAs. So each permittivity that is labelled r²SCAN+rVV10 has that functional's structure and forces, but PBEsol's optical part and Born charges on that structure. For fields of 1 MV/cm, the atoms are relaxed at fixed strain under the field's forces on their zero-field Born charges, with the symmetry that the field leaves. Gaps are on a finer mesh through Γ. A hybrid's is for the r²SCAN+rVV10 structure, as PBEsol's gap there plus the hybrid's change from it on a coarse mesh. The dielectric-dependent hybrid is PBE0 with its share of exact exchange set to 1 over PBEsol's mean optical permittivity there.", "definitions": "Permittivities are relative and at fixed strain, for one domain with classical ions at 0 K, and have no part from moving walls, hopping defects or carriers. a, b and c are the conventional axes of the ideal rutile structure, as this cell deforms them. Where it shears them, values along a, b and c are along the three perpendicular directions that lie nearest to them. A mean is a third of the trace. A numerical range is for every force constant being 0.1 eV/Å² stiffer or softer, and a permittivity is given as over a value where a direction that carries a dipole is too flat to resolve. The permittivity between two fields is the change in electric displacement over the change in field, each applied to the relaxed cell. An axis's soft mode is the lowest transverse vibration that gives at least a tenth of the ions' permittivity along it, or else the one that gives most. Where several give about a tenth, a slight change in the forces can change which that is. A negative frequency is an imaginary one. A polar distortion is one that allows a polarisation which the ions on their ideal sites wouldn't, and may be only a dopant's off-centring. Shifts are from the nearest ideal sites, less the anions' mean shift. Their polarisation has no part from the electrons, and includes that of the atoms that move around a dopant or vacancy, which isn't ferroelectricity. Space groups hold within 0.012 Å, and coordinations are Hoppe's effective ones. A cell's framework is the bonds of the cations on Ti's sites, up to 1.3 times each one's mean length. The cell counts as its phase while it keeps most of the ideal framework's bonds, gains few others, and keeps roughly its shape, so it may be tilted, distorted, or rebuilt around a dopant.", "known_errors": ["Against measurements, where the first method is judged by marks that were set beforehand. In these checks alone, a cell with any polar distortion counts as having a 1/ε of 0, since none of the measured crystals is ferroelectric.", "1/ε of rutile, anatase, SnO₂ and GeO₂ at room temperature, in r²SCAN+rVV10, PBEsol and the LDA: 7 values are off by a mean 27%, 31% and 21%, or with signs −23%, −31% and −19% (mark 20%). That misses.", "1/ε of rutile, titanates and BaZrO₃ under 50 K, in r²SCAN+rVV10, PBEsol and the LDA: 6 values are off by a mean 32%, 49% and 31%, or with signs −27%, −49% and −2.7% (mark 20%). That misses.", "1/ε between undoped oxides or their axes, in r²SCAN+rVV10, PBEsol and the LDA: 20 changes are off by 23%, 24% and 26% of their mean size (mark 50%); the sign is right in 20, 20 and 20 of 20 (mark 80%). That passes. Scored again afterwards, with each polar cell's own permittivity: 20 changes are off by 24%, 26% and 26% of their mean size; the sign is right in 20, 19 and 20 of 20.", "SrTiO₃'s permittivity between ±1 MV/cm at room temperature, from a fit that is probably extrapolated, and which of two directions in rutile a field lowers more, in r²SCAN+rVV10, PBEsol and the LDA: 1 value is off by 39%, 54% and 17%, or with signs 39%, 54% and 17% (mark 30%); the sign is right in 1, 1 and 1 of 1 (mark 100%). That misses.", "Undoped oxides' soft modes at room temperature, in r²SCAN+rVV10, PBEsol and the LDA: 11 values are off by a mean 17%, 27% and 15%, or with signs −14%, −27% and −9% (mark 15%). That misses.", "Undoped oxides' lattice constants at room temperature, in r²SCAN+rVV10, PBEsol and the LDA: 12 values are off by a mean 0.2%, 0.3% and 1.2%, or with signs −0.2%, −0.3% and −1.2% (mark 0.5%). That passes.", "Undoped oxides' optical permittivity, which for the first method is PBEsol's on its structure, in r²SCAN+rVV10, PBEsol and the LDA: 7 values are off by a mean 15%, 16% and 15%, or with signs 15%, 16% and 15% (mark 10%). That misses.", "Undoped oxides' gaps, mostly optical ones, in HSE06, the dielectric-dependent hybrid, r²SCAN+rVV10, PBEsol and the LDA: 18 values are off by a mean 8%, 6%, 29%, 42% and 40%, or with signs −2.6%, 3.0%, −29%, −42% and −40% (mark 10%); 11 changes are off by 38%, 20%, 38%, 48% and 43% of their mean size (mark 50%); the sign is right in 10, 11, 10, 9 and 10 of 11 (mark 80%). That passes.", "No superlattice has a check against measurements.", "Undoped rutile TiO₂ is much too soft here. Its permittivity in r²SCAN+rVV10 is about 270 along a and 440 along c, against a measured 90 and 167 at room temperature, and 115 and 251 at 4 K (Samara and Peercy). So it probably turns polar too readily with strain or dopants. In PBEsol even the stress-free crystal distorts, by its vibration at (½, ½, ¼), which the real one doesn't.", "A ferroelectric cell's permittivity is that of one frozen domain. So a dopant or strain that makes it more polar can lower it here, and yet raise it at room temperature, by bringing the Curie point nearer. No such permittivity has a check against measurements.", "A finer k-mesh moved a soft mode's force constant by up to 0.1 eV/Å² in rutile, anatase and SrTiO₃, which is about 3% of a permittivity of 100, and 30% of one of 1,000. Equivalent axes can differ by as much. Four cases were repeated whole on finer meshes, which moved their gaps by under 1%.", "In the first 63 repeats in Quantum ESPRESSO, with other potentials, PBEsol's 1/ε differed by a median 3%. Soft crystals differed more: KTaO₃'s permittivity was about 330 here and 2,500 there, and BaO's 109 and 75.", "The learned potential slightly favours polar forms. Of the first 135 cells that were searched again from another seed, two ended lower, by 1 and 4 meV per formula unit. "], "static_permittivity_normal_to_the_layers": {"r²SCAN+rVV10": 31.5, "PBEsol": 32.2, "LDA": 29.8}, "static_permittivity_along_a_b_c": {"r²SCAN+rVV10": [31.5, 27.1, 87.6], "PBEsol": [32.2, 28.2, 113], "LDA": [29.8, 27.0, 92.1]}, "mean_static_permittivity": {"r²SCAN+rVV10": 48.8, "PBEsol": 57.7, "LDA": 49.6}, "optical_permittivity_along_a_b_c": {"PBEsol on the r²SCAN+rVV10 structure": [5.64, 5.58, 7.35], "PBEsol": [5.6, 5.54, 7.34], "LDA": [5.64, 5.61, 7.35]}, "normal to the layers": {"static_permittivity's_numerical_range": {"r²SCAN+rVV10": [31.2, 31.9], "PBEsol": [31.8, 32.7], "LDA": [29.5, 30.1]}, "permittivity_between_fields_of_±1_MV_per_cm": {"r²SCAN+rVV10": 31.5, "PBEsol": 32.1, "LDA": 29.8}, "polarisation_gained_in_each_field_uC_per_cm2": {"r²SCAN+rVV10": [2.7, 2.7], "PBEsol": [2.76, 2.76], "LDA": [2.55, 2.55]}, "energy_stored_in_each_field_J_per_cm3": {"r²SCAN+rVV10": [1.36, 1.36], "PBEsol": [1.37, 1.37], "LDA": [1.27, 1.27]}}, "soft_mode_along_a_b_c_per_cm": {"r²SCAN+rVV10": [163, 189, 166], "PBEsol": [155, 179, 147], "LDA": [166, 211, 164]}, "its_share_of_the_ions'_permittivity": {"r²SCAN+rVV10": [0.2, 0.14, 0.71], "PBEsol": [0.22, 0.17, 0.79], "LDA": [0.15, 0.16, 0.73]}, "the_cell's_lowest_and_highest_optical_vibration_per_cm": {"PBEsol": [96, 885]}, "gap_eV": {"r²SCAN+rVV10": 2.07, "PBEsol": 1.7, "LDA": 1.65, "HSE06": 3.29, "dielectric-dependent hybrid": 3.2}, "dielectric-dependent_hybrid's_share_of_exact_exchange": 0.162, "space_group": {"r²SCAN+rVV10": "Pnnm", "PBEsol": "Pnnm", "LDA": "Pnnm"}, "a_b_c_A": {"r²SCAN+rVV10": [4.477, 4.458, 2.854], "PBEsol": [4.491, 4.474, 2.849], "LDA": [4.453, 4.436, 2.83]}, "angles_deg": {"r²SCAN+rVV10": [90.0, 90.0, 90.0], "PBEsol": [90.0, 90.0, 90.0], "LDA": [90.0, 90.0, 90.0]}, "volume_per_formula_unit_A3": {"r²SCAN+rVV10": 28.49, "PBEsol": 28.62, "LDA": 27.95}, "mean_polar_shift_of_Ti_along_a_b_c_A": {"r²SCAN+rVV10": [0.0, 0.0, 0.0], "PBEsol": [0.0, 0.0, 0.0], "LDA": [0.0, 0.0, 0.0]}, "what_explains_them_in_r²SCAN+rVV10": {"by_element": {"Ti": {"mean_bond_A": 1.935, "shortest_bond_A": 1.881, "coordination": 5.8, "largest_shift_A": 0.09, "mean_PBEsol_born_charge_along_a_b_c_e": [4.78, 4.73, 7.58]}, "Si": {"mean_bond_A": 1.806, "shortest_bond_A": 1.756, "coordination": 5.9, "largest_shift_A": 0.0, "mean_PBEsol_born_charge_along_a_b_c_e": [5.4, 5.24, 4.2]}, "O": {"largest_shift_A": 0.17, "mean_PBEsol_born_charge_along_a_b_c_e": [-2.5, -2.45, -3.23]}}, "framework's_bonds": {"ideal": 72, "lost": 0, "new": 0}, "valence_edge": {"over_the_mean_potential_at_the_oxygen_cores_eV": 123.08, "elements'_shares": {"O": 0.99}}, "conduction_edge": {"over_the_mean_potential_at_the_oxygen_cores_eV": 125.15, "elements'_shares": {"Ti": 0.88, "O": 0.09}}}, "changes": {"from": "rutile TiO₂, stress-free", "1000 over the mean static permittivity": {"r²SCAN+rVV10": 17.4, "PBEsol": 15.2, "LDA": 16.0, "methods_agree_on_the_sign": "yes"}, "the gap, in eV": {"r²SCAN+rVV10": -0.14, "PBEsol": -0.17, "LDA": -0.19, "HSE06": -0.11, "dielectric-dependent hybrid": 0.2, "methods_agree_on_the_sign": "no"}}, "r²SCAN+rVV10_structure": {"cell_A": [[0.0, 4.458, 0.0], [0.0, 0.0, 5.709], [13.432, 0.0, 0.0]], "fractional_positions": {"Ti": "0.9999 0.0000 0.9933; 0.4999 0.2500 0.1734; 0.9999 0.5000 0.9933; 0.4999 0.7500 0.1734; 0.5001 0.2500 0.4933; 0.5001 0.7500 0.4933; 0.0001 0.0000 0.6734; 0.0001 0.5000 0.6734", "Si": "0.0000 0.0000 0.3333; 0.0000 0.5000 0.3333; 0.5000 0.2500 0.8333; 0.5000 0.7500 0.8333", "O": "0.3194 0.0000 0.1046; 0.7241 0.0000 0.2400; 0.8194 0.2500 0.0621; 0.1869 0.2500 0.2734; 0.3194 0.5000 0.1046; 0.7241 0.5000 0.2400; 0.8194 0.7500 0.0621; 0.1869 0.7500 0.2734; 0.2759 0.0000 0.4267; 0.6806 0.0000 0.5621; 0.8131 0.2500 0.3933; 0.1806 0.2500 0.6046; 0.2759 0.5000 0.4267; 0.6806 0.5000 0.5621; 0.8131 0.7500 0.3933; 0.1806 0.7500 0.6046; 0.3131 0.0000 0.7734; 0.6869 0.0000 0.8933; 0.7759 0.2500 0.7400; 0.2241 0.2500 0.9267; 0.3131 0.5000 0.7734; 0.6869 0.5000 0.8933; 0.7759 0.7500 0.7400; 0.2241 0.7500 0.9267"}}, "run_times": ["a search with the learned potential PET-MAD (36 atoms): 84 s on 16 vCPUs (AMD EPYC).", "PBEsol relaxation in VASP, 2 runs (36 atoms): 131 to 457 s each on 32 vCPUs (AMD EPYC, Intel Xeon).", "PBEsol forces on displaced atoms in VASP, 3 runs (36 atoms): 551 to 784 s each on 32 vCPUs (AMD EPYC, Intel Xeon).", "r²SCAN+rVV10 relaxation in VASP (36 atoms): 1,179 s on 32 vCPUs (AMD EPYC).", "PBEsol permittivity and Born charges by perturbation theory in VASP, 2 runs (36 atoms): 1,838 to 2,606 s each on 32 vCPUs (AMD EPYC, Intel Xeon).", "r²SCAN+rVV10 forces on displaced atoms in VASP, 3 runs (36 atoms): 772 to 1,053 s each on 32 vCPUs (AMD EPYC).", "r²SCAN+rVV10 relaxation under constant forces in VASP (36 atoms): 667 s on 32 vCPUs (AMD EPYC).", "r²SCAN+rVV10 levels on a fine mesh in VASP (36 atoms): 269 s on 32 vCPUs (Intel Xeon).", "PBEsol relaxation under constant forces in VASP (36 atoms): 207 s on 32 vCPUs (Intel Xeon).", "PBEsol levels on a fine mesh in VASP, 2 runs (36 atoms): 217 to 243 s each on 32 vCPUs (AMD EPYC).", "LDA relaxation in VASP (36 atoms): 318 s on 32 vCPUs (Intel Xeon).", "LDA forces on displaced atoms in VASP, 2 runs (36 atoms): 262 to 1,110 s each on 32 vCPUs (Intel Xeon).", "LDA permittivity and Born charges by perturbation theory in VASP (36 atoms): 1,697 s on 32 vCPUs (AMD EPYC).", "LDA relaxation under constant forces in VASP (36 atoms): 188 s on 32 vCPUs (Intel Xeon).", "LDA levels on a fine mesh in VASP (36 atoms): 118 s on 32 vCPUs (Intel Xeon).", "HSE06 single point in VASP (36 atoms): 1,319 s on 32 vCPUs (AMD EPYC).", "dielectric-dependent hybrid single point in VASP (36 atoms): 793 s on 32 vCPUs (AMD EPYC)."]}